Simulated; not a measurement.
{"series": "AlN with n Lu on cation sites, in a cell of 48 formula units, as a film at 0% strain", "what_changes": "the number n", "about": "These values are gathered from the members' own records, and the series may have further members that aren't given here. A pair of members is compared in the methods that have both. The methods disagree on it if two put it in opposite orders, each by more than any stated margin, and it's otherwise too close to tell if one is within that margin. Signs are counted likewise. A percentage is null where the mean size is within the margin. Agreement between methods doesn't show that they're right.", "quantities": [{"quantity": "the wurtzite phase's gap, in eV", "methods_and_checks": ["DFT, from structures that the learned potential PET-MAD proposed. Each semilocal functional has its own relaxations, and any other method is a single point on those of r²SCAN+rVV10. A film is a bulk cell, strained from its own composition's stress-free wurtzite phase. The gap counts a defect's level. The nearest checks against measurements follow. The HSE06 gap, against AlScN, AlBN, AlYN and ZnMgO films: 12% off on 13 values (mark 10%); the changes are 39% off; 7 of 8 go the right way. This missed our marks."], "members": [{"member": "n = 0 (Al48N48)", "r²SCAN+rVV10": 4.89, "r²SCAN": 4.9, "PBEsol": 4.11, "LDA": 4.42, "HSE06": 5.63, "G₀W₀@r²SCAN": 6.42}, {"member": "n = 4 (Al44Lu4N48)", "r²SCAN+rVV10": 4.41, "r²SCAN": 4.42, "PBEsol": 3.71, "LDA": 3.97, "HSE06": 5.18}, {"member": "n = 8 (Al40Lu8N48)", "r²SCAN+rVV10": 4.15, "r²SCAN": 4.17, "PBEsol": 3.51, "LDA": 3.75, "HSE06": 4.92}, {"member": "n = 16 (Al32Lu16N48)", "r²SCAN+rVV10": 3.54, "r²SCAN": 3.56, "PBEsol": 3.0, "LDA": 3.1, "HSE06": 4.29}], "agreement": {"margin": 0.03, "all methods": {"on_each_member's_sign": {"agree": 4, "disagree": 0}, "on_each_pair's_order": {"agree": 6, "disagree": 0}}, "r²SCAN against r²SCAN+rVV10": {"on_each_member's_sign": {"agree": 4, "disagree": 0}, "on_each_pair's_order": {"agree": 6, "disagree": 0}, "mean_difference": 0.015, "mean_absolute_difference_as_percent_of_the_mean_size": 0.4, "mean_absolute_difference_in_changes_between_members_as_percent_of_their_mean_size": 0.9}, "PBEsol against r²SCAN+rVV10": {"on_each_member's_sign": {"agree": 4, "disagree": 0}, "on_each_pair's_order": {"agree": 6, "disagree": 0}, "mean_difference": -0.665, "mean_absolute_difference_as_percent_of_the_mean_size": 15.7, "mean_absolute_difference_in_changes_between_members_as_percent_of_their_mean_size": 18.1}, "LDA against r²SCAN+rVV10": {"on_each_member's_sign": {"agree": 4, "disagree": 0}, "on_each_pair's_order": {"agree": 6, "disagree": 0}, "mean_difference": -0.438, "mean_absolute_difference_as_percent_of_the_mean_size": 10.3, "mean_absolute_difference_in_changes_between_members_as_percent_of_their_mean_size": 4.9}, "HSE06 against r²SCAN+rVV10": {"on_each_member's_sign": {"agree": 4, "disagree": 0}, "on_each_pair's_order": {"agree": 6, "disagree": 0}, "mean_difference": 0.757, "mean_absolute_difference_as_percent_of_the_mean_size": 17.8, "mean_absolute_difference_in_changes_between_members_as_percent_of_their_mean_size": 2.6}}}, {"quantity": "the barrier to uniform reversal by the layered hexagonal structure, in meV per formula unit", "methods_and_checks": ["DFT, from structures that the learned potential PET-MAD proposed. Each semilocal functional has its own relaxations, and any other method is a single point on those of r²SCAN+rVV10. A film is a bulk cell, strained from its own composition's stress-free wurtzite phase. A barrier is its top over the starting state, so it leaves out the larger climb from any lower structure on the way. Barriers have no measured values. The nearest checks against measurements follow, for r²SCAN+rVV10. The steepest slope of a uniform reversal's energy against its polarisation, in stress-free cells, against alloy films' coercive fields: 4.0 times as large on 9 values (mark 50%). This missed our marks. In clamped AlScN it's 6 times. Films switch by nuclei and moving walls. That slope's relative changes, against those of coercive fields: the changes are 39% off; 12 of 14 go the right way. This met our marks."], "members": [{"member": "n = 0 (Al48N48)", "r²SCAN+rVV10": 434.9, "r²SCAN": 440.3, "PBEsol": 397.0, "LDA": 405.3, "HSE06": 431.1, "RPA@r²SCAN": 435.8}, {"member": "n = 4 (Al44Lu4N48)", "r²SCAN+rVV10": 402.0, "r²SCAN": 407.2, "PBEsol": 362.0, "LDA": 368.9, "HSE06": 403.1}, {"member": "n = 8 (Al40Lu8N48)", "r²SCAN+rVV10": 381.4, "r²SCAN": 386.7, "PBEsol": 340.2, "LDA": 345.8, "HSE06": 387.4}, {"member": "n = 16 (Al32Lu16N48)", "r²SCAN+rVV10": 317.4, "r²SCAN": 324.0, "PBEsol": 279.7, "LDA": 283.0, "HSE06": 332.1}], "agreement": {"margin": 2.0, "all methods": {"on_each_member's_sign": {"agree": 4, "disagree": 0}, "on_each_pair's_order": {"agree": 6, "disagree": 0}}, "r²SCAN against r²SCAN+rVV10": {"on_each_member's_sign": {"agree": 4, "disagree": 0}, "on_each_pair's_order": {"agree": 6, "disagree": 0}, "mean_difference": 5.63, "mean_absolute_difference_as_percent_of_the_mean_size": 1.5, "mean_absolute_difference_in_changes_between_members_as_percent_of_their_mean_size": 1.2}, "PBEsol against r²SCAN+rVV10": {"on_each_member's_sign": {"agree": 4, "disagree": 0}, "on_each_pair's_order": {"agree": 6, "disagree": 0}, "mean_difference": -39.2, "mean_absolute_difference_as_percent_of_the_mean_size": 10.2, "mean_absolute_difference_in_changes_between_members_as_percent_of_their_mean_size": 3.4}, "LDA against r²SCAN+rVV10": {"on_each_member's_sign": {"agree": 4, "disagree": 0}, "on_each_pair's_order": {"agree": 6, "disagree": 0}, "mean_difference": -33.2, "mean_absolute_difference_as_percent_of_the_mean_size": 8.6, "mean_absolute_difference_in_changes_between_members_as_percent_of_their_mean_size": 5.2}, "HSE06 against r²SCAN+rVV10": {"on_each_member's_sign": {"agree": 4, "disagree": 0}, "on_each_pair's_order": {"agree": 6, "disagree": 0}, "mean_difference": 4.5, "mean_absolute_difference_as_percent_of_the_mean_size": 1.7, "mean_absolute_difference_in_changes_between_members_as_percent_of_their_mean_size": 16.2}}}, {"quantity": "the barrier on the lowest free path found, in meV per formula unit", "methods_and_checks": ["DFT, from structures that the learned potential PET-MAD proposed. Each semilocal functional has its own relaxations, and any other method is a single point on those of r²SCAN+rVV10. A film is a bulk cell, strained from its own composition's stress-free wurtzite phase. A barrier is its top over the starting state, so it leaves out the larger climb from any lower structure on the way. On a free path the rows of atoms needn't reverse in step, so its barrier depends on the cell's size. The main method is r²SCAN+rVV10. The other methods have only the saddle that is highest in the main one. Barriers have no measured values. The nearest checks against measurements follow, for r²SCAN+rVV10. The steepest slope of a uniform reversal's energy against its polarisation, in stress-free cells, against alloy films' coercive fields: 4.0 times as large on 9 values (mark 50%). This missed our marks. In clamped AlScN it's 6 times. Films switch by nuclei and moving walls. That slope's relative changes, against those of coercive fields: the changes are 39% off; 12 of 14 go the right way. This met our marks."], "members": [{"member": "n = 0 (Al48N48)", "r²SCAN+rVV10": 95.9, "r²SCAN": 92.2, "PBEsol": 93.6, "LDA": 97.3, "HSE06": 93.0}, {"member": "n = 4 (Al44Lu4N48)", "r²SCAN+rVV10": 78.4, "r²SCAN": 75.0, "PBEsol": 76.6, "LDA": 79.9, "HSE06": 74.3}, {"member": "n = 8 (Al40Lu8N48)", "r²SCAN+rVV10": 77.0, "r²SCAN": 73.0, "PBEsol": 75.2, "LDA": 78.9, "HSE06": 72.0}, {"member": "n = 16 (Al32Lu16N48)", "r²SCAN+rVV10": 49.2, "r²SCAN": 44.8, "PBEsol": 49.7, "LDA": 53.2, "HSE06": 39.6}], "agreement": {"margin": 2.0, "all methods": {"on_each_member's_sign": {"agree": 4, "disagree": 0}, "on_each_pair's_order": {"agree": 5, "disagree": 0, "too_close_to_tell": 1}}, "r²SCAN against r²SCAN+rVV10": {"on_each_member's_sign": {"agree": 4, "disagree": 0}, "on_each_pair's_order": {"agree": 5, "disagree": 0, "too_close_to_tell": 1}, "mean_difference": -3.88, "mean_absolute_difference_as_percent_of_the_mean_size": 5.2, "mean_absolute_difference_in_changes_between_members_as_percent_of_their_mean_size": 2.3}, "PBEsol against r²SCAN+rVV10": {"on_each_member's_sign": {"agree": 4, "disagree": 0}, "on_each_pair's_order": {"agree": 5, "disagree": 0, "too_close_to_tell": 1}, "mean_difference": -1.35, "mean_absolute_difference_as_percent_of_the_mean_size": 2.1, "mean_absolute_difference_in_changes_between_members_as_percent_of_their_mean_size": 5.9}, "LDA against r²SCAN+rVV10": {"on_each_member's_sign": {"agree": 4, "disagree": 0}, "on_each_pair's_order": {"agree": 5, "disagree": 0, "too_close_to_tell": 1}, "mean_difference": 2.2, "mean_absolute_difference_as_percent_of_the_mean_size": 2.9, "mean_absolute_difference_in_changes_between_members_as_percent_of_their_mean_size": 5.8}, "HSE06 against r²SCAN+rVV10": {"on_each_member's_sign": {"agree": 4, "disagree": 0}, "on_each_pair's_order": {"agree": 5, "disagree": 0, "too_close_to_tell": 1}, "mean_difference": -5.4, "mean_absolute_difference_as_percent_of_the_mean_size": 7.2, "mean_absolute_difference_in_changes_between_members_as_percent_of_their_mean_size": 14.8}}}, {"quantity": "the polarisation that reverses by the layered hexagonal structure, in μC/cm²", "methods_and_checks": ["DFT, from structures that the learned potential PET-MAD proposed. Each semilocal functional has its own relaxations, and any other method is a single point on those of r²SCAN+rVV10. A film is a bulk cell, strained from its own composition's stress-free wurtzite phase. The nearest checks against measurements follow, for r²SCAN+rVV10. The polarisation, against the remanent one of AlScN, AlBN, AlYN, AlGdN, GaScN and ZnMgO films: 7% off on 15 values (mark 10%); the changes are 37% off; 6 of 6 go the right way. This met our marks."], "members": [{"member": "n = 0 (Al48N48)", "r²SCAN+rVV10": 134.9, "r²SCAN": 134.7, "PBEsol": 133.8, "LDA": 136.0}, {"member": "n = 4 (Al44Lu4N48)", "r²SCAN+rVV10": 128.2, "r²SCAN": 128.0, "PBEsol": 127.1, "LDA": 129.1}, {"member": "n = 8 (Al40Lu8N48)", "r²SCAN+rVV10": 121.9, "r²SCAN": 121.8, "PBEsol": 120.9, "LDA": 122.7}, {"member": "n = 16 (Al32Lu16N48)", "r²SCAN+rVV10": 109.2, "r²SCAN": 109.4, "PBEsol": 108.0, "LDA": 109.4}], "agreement": {"margin": 0.3, "all methods": {"on_each_member's_sign": {"agree": 4, "disagree": 0}, "on_each_pair's_order": {"agree": 6, "disagree": 0}}, "r²SCAN against r²SCAN+rVV10": {"on_each_member's_sign": {"agree": 4, "disagree": 0}, "on_each_pair's_order": {"agree": 6, "disagree": 0}, "mean_difference": -0.075, "mean_absolute_difference_as_percent_of_the_mean_size": 0.1, "mean_absolute_difference_in_changes_between_members_as_percent_of_their_mean_size": 1.6}, "PBEsol against r²SCAN+rVV10": {"on_each_member's_sign": {"agree": 4, "disagree": 0}, "on_each_pair's_order": {"agree": 6, "disagree": 0}, "mean_difference": -1.1, "mean_absolute_difference_as_percent_of_the_mean_size": 0.9, "mean_absolute_difference_in_changes_between_members_as_percent_of_their_mean_size": 0.7}, "LDA against r²SCAN+rVV10": {"on_each_member's_sign": {"agree": 4, "disagree": 0}, "on_each_pair's_order": {"agree": 6, "disagree": 0}, "mean_difference": 0.75, "mean_absolute_difference_as_percent_of_the_mean_size": 0.6, "mean_absolute_difference_in_changes_between_members_as_percent_of_their_mean_size": 3.4}}}]}